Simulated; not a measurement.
{"material": "amorphous SiO₂/largely crystalline HfO₂ with an oxide layer of 75% Gd and 25% Mg", "family": "dipole layers between amorphous silica and largely crystalline hafnia", "design": {"dopant": "Gd", "codopant": "Mg", "share": 25}, "added_cations_1e14_per_cm2": {"Gd": 5.44, "Mg": 1.81}, "method": "Learned potentials made this structure. NEP89 quenched the two films, and PET-MAD relaxed them, and then, with every mass set to 25 u, melted the middle of the stack at 5000 K, held it at 3200 K for 4.5 ps, cooled it to 1400 K in 9 ps and then to 100 K, and relaxed it. r²SCAN in VASP at 420 eV (PAW, Γ point, dipole correction) then relaxed it for up to 12 steps, towards 0.12 eV/Å. Atoms tagged 0 stayed where the potentials put them, and those tagged 2 moved as one body. A threshold shift is the vacuum step of a blank, which is the same stack with a layer of HfO₂, less this stack's. The learned potential is poor for open 4f shells, so it melted Y in place of Gd, and only the DFT relaxation tells the two apart. There Gd is trivalent, with its 4f electrons held in the core, so their levels are left out of the gap. Our DFT code has no PAW file of Eu, Gd or Yb with 4f in the core, so VASP calculated these cells. The undoped ones are our DFT code's.", "check_against_measurements": "This method missed its check: for six elements, differences between mean shifts were 0.32 V off, where 0.25 was allowed and predicting no change gives 0.44. That supports a large change's direction, and not its size. The other quantities are unchecked. Measured with Gd alone, in other stacks: about −0.35 V from a cap of unknown dose, though +0.11 V without the gate's silicon overlayer (Caraveo-Frescas et al., Applied Physics Letters, 2012).", "limits": "There is no silicon channel, gate metal or fixed charge, and the layer was put at the interface by hand. The potentials have no explicit long-range electrostatics. PET-MAD's energies favour large dipoles more than r²SCAN's do, so it probably exaggerates differences between layers. The slab's free faces can set its gap. The melt's height is fixed by an assumed volume for each oxide, which the added thickness mostly repeats.", "note": "This is one small glass. Its step scatters from glass to glass by 0.6 to 1.2 V, depending on the layer, so only the mean of many is a prediction. A state's shares are of its weight inside VASP's PAW spheres, and another division would give other shares.", "zero_of_the_shifts": "The blank only adds HfO₂ to HfO₂, which should shift nothing, yet its vacuum step lies 0.26 ± 0.05 V from that of the stack with no layer, for an unknown cause. So the zero of these shifts is unsure by about that much, and those from the blank were mostly more negative than the measured ones.", "threshold_shift_of_all_cells_V": {"mean": -0.456, "standard_error": 0.075, "cells": 126, "mean_from_the_stack_with_no_layer": -0.186}, "r2SCAN": {"vacuum_step_hafnia_less_silica_eV": -0.256, "slab_gap_eV": 4.379, "highest_filled_state_shares": {"O": 0.93, "Si": 0.0, "Hf": 0.04, "Gd": 0.03, "Mg": 0.0}, "lowest_empty_state_shares": {"O": 0.36, "Si": 0.17, "Hf": 0.15, "Gd": 0.3, "Mg": 0.01}, "threshold_shift_V": -1.264, "largest_force_left_eV_per_angstrom": 0.27, "dopants": {"Gd": {"effective_coordination_number": 5.65, "oxygen_bond_angstrom": 2.312, "share_of_its_oxygens_on_Si": 0.27, "share_of_its_oxygens_on_Hf": 0.65}, "Mg": {"effective_coordination_number": 4.34, "oxygen_bond_angstrom": 2.048, "share_of_its_oxygens_on_Si": 0.44, "share_of_its_oxygens_on_Hf": 0.44}}, "Si_O_Si_bridges": 45, "oxygens_on_one_Si": 6, "O_O_bonds": 0}, "structure_from_the_learned_potentials": {"cell_angstrom": [10.5, 10.5, 29.0], "elements": "O Si O Si O O O Si O O Si Si O O Si Si O Si O Si O O O O O O Si O O Si Si O Si O O O O O O O O O Si O Si Si Si Si O O O O O O O O Si Si O O O O Si Si O O Si O O O O Si O O Hf O Hf O O O O O O O Hf Hf O Hf O O O O O O O O O O O Hf O Hf O O O Hf Hf O Hf O Hf O O O O Hf O O O O O Hf Hf Hf O Hf O Hf O O O O O Hf Hf O Hf Hf Hf O Hf O Hf O Gd O O Gd O O O O Mg O O O O O Gd Gd Gd Mg Gd", "tags": "1001101011100111000101100011100111001000000110010111100010001011001111101211211111111112221221112222222121112221222121212221111122212112222111221111111111111111111", "positions_angstrom": [[7.842, 1.057, 15.557], [8.084, 5.656, 6.654], [2.458, 1.23, 7.85], [9.954, 9.572, 12.481], [3.997, 6.108, 10.009], [4.621, 7.228, 5.559], [2.401, 2.993, 9.942], [8.967, 0.831, 7.238], [5.452, 9.589, 16.381], [5.866, 8.02, 10.372], [2.407, 1.775, 11.033], [7.81, 8.662, 6.855], [7.625, 8.585, 8.489], [8.317, 6.513, 10.886], [3.139, 6.522, 11.324], [6.607, 9.191, 9.564], [8.011, 5.58, 8.282], [2.859, 3.557, 5.821], [8.404, 7.239, 6.327], [7.664, 5.981, 12.328], [5.014, 1.647, 7.297], [8.12, 6.552, 13.763], [9.77, 2.407, 12.16], [6.356, 9.006, 6.223], [0.539, 3.223, 8.019], [4.599, 8.04, 8.022], [5.326, 2.011, 11.377], [9.509, 4.347, 10.272], [6.023, 6.321, 12.352], [5.016, 5.669, 5.973], [3.93, 6.607, 8.449], [7.358, 10.035, 10.709], [1.217, 7.394, 9.254], [2.817, 5.551, 12.558], [9.648, 1.973, 6.29], [4.716, 5.544, 7.551], [1.357, 0.723, 10.381], [10.43, 6.488, 9.006], [6.643, 5.344, 5.889], [5.637, 10.237, 8.812], [2.336, 6.854, 8.206], [2.965, 3.714, 7.432], [6.07, 1.26, 8.444], [6.272, 1.103, 12.417], [5.472, 7.821, 11.914], [10.417, 3.417, 6.5], [4.815, 8.59, 6.493], [0.446, 1.823, 13.175], [9.85, 0.458, 8.533], [9.892, 9.657, 10.888], [8.474, 9.989, 13.051], [1.862, 2.268, 12.481], [1.668, 7.05, 10.816], [3.967, 4.629, 5.226], [7.546, 1.38, 7.796], [0.984, 8.976, 9.098], [7.073, 10.211, 12.289], [3.644, 0.997, 6.708], [3.87, 9.921, 6.278], [9.304, 4.615, 6.269], [5.049, 3.381, 12.123], [1.226, 3.705, 5.517], [9.045, 5.76, 9.57], [9.422, 3.959, 11.86], [8.76, 9.914, 6.45], [3.258, 1.998, 5.461], [0.256, 10.279, 9.681], [6.126, 8.97, 12.85], [5.971, 2.099, 9.853], [7.879, 4.35, 12.337], [0.427, 0.188, 13.148], [2.073, 2.758, 8.385], [10.404, 7.721, 17.977], [3.251, 9.2, 21.952], [9.59, 1.516, 16.268], [8.545, 7.856, 20.069], [1.499, 8.086, 22.238], [1.508, 2.507, 20.068], [4.891, 3.386, 15.535], [0.953, 6.395, 15.071], [6.528, 7.819, 18.006], [8.462, 8.49, 16.093], [1.948, 8.67, 16.236], [2.724, 5.36, 17.513], [3.428, 1.608, 19.526], [3.276, 6.517, 19.575], [5.057, 0.981, 18.209], [10.25, 0.173, 23.34], [8.498, 4.271, 23.767], [4.997, 4.27, 23.774], [3.037, 10.217, 18.962], [8.501, 1.465, 23.715], [1.501, 9.525, 23.764], [8.185, 5.442, 19.471], [9.02, 3.497, 16.172], [0.284, 2.364, 17.86], [10.248, 9.201, 21.951], [8.498, 9.523, 23.766], [4.999, 6.713, 23.717], [3.25, 5.42, 23.343], [10.246, 1.423, 21.756], [3.251, 0.17, 23.343], [1.496, 6.715, 23.709], [8.475, 2.62, 20.136], [1.495, 1.466, 23.713], [10.126, 1.513, 19.572], [10.181, 6.487, 19.558], [3.408, 7.802, 17.994], [6.749, 0.171, 23.343], [3.252, 3.951, 21.952], [8.497, 2.835, 22.241], [8.534, 1.047, 18.219], [6.745, 3.952, 21.953], [3.251, 1.424, 21.76], [5.0, 9.522, 23.77], [1.458, 3.954, 18.414], [6.744, 6.674, 21.761], [1.551, 7.859, 19.995], [6.747, 9.202, 21.951], [1.55, 5.32, 19.886], [10.249, 6.673, 21.756], [8.498, 8.086, 22.24], [6.748, 5.42, 23.344], [1.435, 9.126, 18.254], [0.054, 10.132, 19.374], [6.611, 6.691, 19.652], [4.426, 6.499, 15.188], [5.025, 9.374, 18.322], [1.502, 4.273, 23.766], [3.25, 6.674, 21.759], [5.002, 1.464, 23.719], [6.704, 10.064, 19.349], [8.5, 6.712, 23.71], [2.746, 6.846, 16.168], [8.154, 4.331, 17.76], [10.25, 3.949, 21.951], [4.999, 8.084, 22.242], [1.501, 2.835, 22.239], [10.25, 5.421, 23.34], [0.019, 10.259, 16.76], [6.765, 1.57, 19.459], [4.897, 7.914, 20.134], [4.998, 2.834, 22.243], [6.748, 1.426, 21.759], [4.591, 4.61, 13.794], [3.876, 7.812, 12.021], [0.251, 2.249, 14.687], [6.596, 7.625, 15.76], [7.636, 5.68, 16.459], [5.039, 5.475, 19.091], [10.309, 4.899, 12.843], [5.069, 2.534, 20.201], [4.699, 4.078, 17.52], [10.494, 8.191, 13.094], [3.187, 2.923, 18.088], [10.207, 4.993, 18.07], [6.574, 3.062, 17.879], [3.902, 1.187, 11.188], [5.88, 1.436, 16.144], [9.453, 5.195, 14.994], [8.578, 9.253, 18.211], [0.982, 6.439, 12.971], [10.443, 8.577, 15.368]]}, "structure_after_r2SCAN": {"cell_angstrom": [10.5, 10.5, 29.0], "elements": "O Si O Si O O O Si O O Si Si O O Si Si O Si O Si O O O O O O Si O O Si Si O Si O O O O O O O O O Si O Si Si Si Si O O O O O O O O Si Si O O O O Si Si O O Si O O O O Si O O Hf O Hf O O O O O O O Hf Hf O Hf O O O O O O O O O O O Hf O Hf O O O Hf Hf O Hf O Hf O O O O Hf O O O O O Hf Hf Hf O Hf O Hf O O O O O Hf Hf O Hf Hf Hf O Hf O Hf O Gd O O Gd O O O O Mg O O O O O Gd Gd Gd Mg Gd", "tags": "1001101011100111000101100011100111001000000110010111100010001011001111101211211111111112221221112222222121112221222121212221111122212112222111221111111111111111111", "positions_angstrom": [[8.042, 1.26, 15.331], [8.084, 5.656, 6.654], [2.458, 1.23, 7.85], [9.877, 9.613, 12.386], [4.001, 6.105, 9.996], [4.621, 7.228, 5.559], [2.435, 2.99, 9.926], [8.967, 0.831, 7.238], [5.652, 9.929, 16.124], [5.83, 8.049, 10.348], [2.474, 1.744, 10.981], [7.81, 8.662, 6.855], [7.625, 8.585, 8.489], [8.285, 6.575, 10.845], [3.123, 6.53, 11.287], [6.603, 9.195, 9.557], [8.011, 5.58, 8.282], [2.859, 3.557, 5.821], [8.404, 7.239, 6.327], [7.621, 6.037, 12.28], [5.014, 1.647, 7.297], [7.966, 6.706, 13.695], [9.839, 2.533, 12.21], [6.356, 9.006, 6.223], [0.539, 3.223, 8.019], [4.599, 8.04, 8.022], [5.349, 2.058, 11.334], [9.549, 4.42, 10.351], [5.976, 6.353, 12.248], [5.016, 5.669, 5.973], [3.93, 6.607, 8.449], [7.316, 10.069, 10.697], [1.209, 7.396, 9.239], [2.791, 5.551, 12.497], [9.648, 1.973, 6.29], [4.716, 5.544, 7.551], [1.41, 0.708, 10.336], [10.43, 6.488, 9.006], [6.643, 5.344, 5.889], [5.637, 10.237, 8.812], [2.336, 6.854, 8.206], [2.965, 3.714, 7.432], [6.07, 1.26, 8.444], [6.278, 1.175, 12.41], [5.425, 7.86, 11.886], [10.417, 3.417, 6.5], [4.815, 8.59, 6.493], [0.528, 1.877, 13.135], [9.85, 0.458, 8.533], [9.82, 9.784, 10.816], [8.421, 9.989, 13.015], [1.952, 2.209, 12.427], [1.662, 7.069, 10.791], [3.967, 4.629, 5.226], [7.546, 1.38, 7.796], [0.984, 8.976, 9.098], [7.028, 10.259, 12.27], [3.644, 0.997, 6.708], [3.87, 9.921, 6.278], [9.304, 4.615, 6.269], [5.025, 3.436, 12.02], [1.226, 3.705, 5.517], [9.044, 5.777, 9.584], [9.431, 4.087, 11.972], [8.76, 9.914, 6.45], [3.258, 1.998, 5.461], [0.281, 10.299, 9.649], [6.059, 9.028, 12.817], [6.01, 2.127, 9.824], [7.839, 4.418, 12.3], [0.348, 0.225, 13.123], [2.073, 2.758, 8.385], [10.682, 8.145, 17.734], [3.445, 9.652, 21.61], [9.688, 1.946, 16.092], [8.752, 8.286, 19.73], [1.692, 8.537, 21.896], [1.69, 2.935, 19.751], [5.06, 3.7, 15.41], [1.247, 6.864, 14.919], [6.745, 8.272, 17.745], [8.866, 8.313, 15.771], [2.245, 9.179, 16.035], [2.9, 5.831, 17.287], [3.607, 2.032, 19.225], [3.478, 6.915, 19.287], [5.222, 1.349, 17.96], [10.443, 0.624, 22.999], [8.692, 4.722, 23.425], [5.191, 4.721, 23.432], [3.239, 10.633, 18.716], [8.694, 1.916, 23.374], [1.695, 9.976, 23.422], [8.482, 5.841, 19.297], [9.108, 3.924, 15.926], [0.366, 2.873, 17.623], [10.442, 9.652, 21.609], [8.691, 9.974, 23.424], [5.192, 7.164, 23.375], [3.444, 5.872, 23.001], [10.44, 1.874, 21.414], [3.445, 0.621, 23.001], [1.69, 7.166, 23.368], [8.654, 3.125, 19.775], [1.689, 1.917, 23.371], [10.321, 1.93, 19.308], [10.374, 6.903, 19.261], [3.661, 8.212, 17.743], [6.943, 0.622, 23.001], [3.445, 4.402, 21.61], [8.691, 3.286, 21.899], [8.71, 1.444, 18.009], [6.939, 4.403, 21.611], [3.444, 1.875, 21.419], [5.193, 9.973, 23.428], [1.639, 4.4, 18.113], [6.937, 7.126, 21.419], [1.796, 8.286, 19.716], [6.94, 9.653, 21.609], [1.704, 5.735, 19.594], [10.442, 7.124, 21.414], [8.691, 8.537, 21.898], [6.941, 5.871, 23.003], [1.647, 9.558, 18.046], [0.298, 10.58, 19.109], [6.845, 7.048, 19.312], [4.605, 6.833, 14.948], [5.216, 9.757, 18.079], [1.695, 4.724, 23.424], [3.444, 7.125, 21.417], [5.196, 1.916, 23.377], [6.891, 10.462, 19.062], [8.694, 7.163, 23.368], [2.98, 7.305, 15.95], [8.395, 4.525, 17.728], [10.444, 4.4, 21.609], [5.193, 8.535, 21.9], [1.694, 3.286, 21.897], [10.444, 5.872, 22.998], [0.082, 10.653, 16.568], [6.932, 1.934, 19.203], [5.135, 8.311, 19.814], [5.192, 3.285, 21.901], [6.941, 1.877, 21.417], [4.675, 4.797, 13.668], [3.829, 7.841, 11.981], [0.525, 2.318, 14.636], [6.702, 7.909, 15.532], [7.564, 5.939, 16.647], [5.236, 5.868, 18.841], [10.231, 5.092, 12.955], [5.24, 2.969, 19.873], [4.988, 4.43, 17.336], [10.463, 8.228, 12.905], [3.35, 3.36, 17.801], [10.405, 5.494, 17.663], [6.762, 3.356, 17.649], [3.97, 1.162, 11.11], [6.04, 1.75, 15.874], [9.495, 5.995, 15.263], [8.782, 9.614, 17.848], [1.01, 6.523, 12.922], [10.799, 9.099, 15.078]]}, "run_times": ["melt and quench of 2 cells with the learned potential PET-MAD, 64 runs (163 atoms): 2,871 to 4,697 s each on 4 vCPUs (AMD EPYC).", "r²SCAN relaxation in VASP, 126 runs (163 atoms): 988 to 4,144 s each on 16 vCPUs (AMD EPYC, Intel Xeon).", "HSE06 single point in VASP, 4 runs (163 atoms): 1,244 to 1,640 s each on 16 vCPUs (AMD EPYC, Intel Xeon)."]}